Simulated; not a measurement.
{"formula": "MgS", "space_group": "Fm-3m", "property": "point defect", "of": {"defect": "P on S's site"}, "method": {"name": "r²SCAN supercell at one k-point, searched from several starting structures in PBEsol, corrected for its size, and set against HSE06's band edges", "program": "VASP 6.6.1, with our DFT code for the band edges and the permittivity, and pydefect 0.10.1 for the correction", "known_error": "Twenty-four acceptors' levels were 0.26 eV from measured ones on average, and mostly too deep; formation energies were 0.5 eV off for Schottky and Frenkel pairs, nearly all in halides, and a like calculation of neutral oxygen vacancies was 0.8 eV off."}, "notes": ["Aligned by the mean electrostatic potential, HSE06's valence-band top lies 0.43 eV below r²SCAN's, and its conduction-band bottom 0.06 eV below r²SCAN's, whose gap is 3.43 eV with the supercell's settings. Unless it is said below, a deep level stays put while those edges move, so its depth changes by that edge's shift.", "The remaining notes are on the crystal's structure and ground state.", "The gap in r²SCAN is typically 20 to 30% too narrow, by our tests."], "caution": "Some of these results are doubtful; see the notes after them.", "values": {"host_band_gap_eV": 3.81, "stable_charges": [3, 1, 0, -1], "transition_levels": [{"charges": "+3/+1", "above_valence_band_eV": 0.71, "below_conduction_band_eV": 3.09}, {"charges": "+1/0", "above_valence_band_eV": 0.74, "below_conduction_band_eV": 3.07}, {"charges": "0/-1", "above_valence_band_eV": 1.37, "below_conduction_band_eV": 2.44}], "formation_energy_with_fermi_level_at_valence_band_top_eV": {"+3": -0.67, "+2": 0.16, "+1": 0.76, "0": 1.5, "-1": 2.87}, "formation_energy_with_fermi_level_in_mid_gap_eV": 0.96, "growth_for_these_energies": {"favours_the_defect": "most", "chemical_potentials_from_elements_at_0_K_eV": {"P": -0.19, "S": -2.11}, "in_equilibrium_with": ["solid Mg₃P₂ from the Materials Project", "solid MgP₄ from the Materials Project"]}, "unpaired_electrons": {"+3": 0, "+1": 0, "0": 1, "-1": 0}, "capture_of_a_carrier": {"charge_before": 0, "captures": "electron", "zero_phonon_line_eV": 2.44, "relaxation_energy_eV": 0.66, "mean_phonon_energy_meV": 40, "huang_rhys_factor": 16.3, "classical_barrier_to_nonradiative_capture_eV": 1.21, "emission_peak_if_radiative_eV": 1.78, "emission_width_at_300_K_eV": 0.47}}, "structure": {"cell": {"a": 5.204}, "sites": [["Mg", "4a", 0, 0, 0], ["S", "4b", 0.5, 0.5, 0.5]], "relaxed_in": "r²SCAN", "starting_structure": "a measured one from the Crystallography Open Database"}, "ground_state": {"method": "r²SCAN", "program": "our DFT code", "energy_above_hull_meV_per_atom": 0, "magnetic_order": "none"}, "notes_on_the_results": {"notes": ["Charges from +3 to −1 were calculated, in a supercell of 54 atoms whose images lie 11.0 Å apart. There, at one mean-value k-point, away from Γ, VASP relaxed 16 defect structures with PBEsol, and then, with r²SCAN, the best at each charge that the defect held. A relaxation stops, often at its first step in the second functional, once it is predicted to gain under 4 meV more in the first or 8 meV in the second, and that gain is counted. One that runs out of steps may have up to 50 meV left. The size correction (after Kumagai and Oba) uses a static permittivity of 14.5.", "The level (+3/+1) takes more than one electron at once (negative U), and there the charge +2 lies 0.11 eV higher.", "At a charge of −1, it has 6 Mg at 2.53 Å, where S had 6 Mg at 2.60 Å. At a charge of 0, with one unpaired electron and 52% of the atoms' spin on one P, it has 6 Mg at 2.58 to 2.65 Å, where S had 6 Mg at 2.60 Å. At a charge of +1, it has 1 S at 2.34 Å and 4 Mg at 2.54 to 2.64 Å, where S had 6 Mg at 2.60 Å, and lies 0.5 Å off the site, and one S atom has moved 0.8 Å towards the defect's site. At a charge of +3, it has 2 S at 2.17 Å and 2 Mg at 2.36 to 2.71 Å, where S had 6 Mg at 2.60 Å, and lies 1.7 Å off the site, and one Mg atom has moved 1.0 Å away from the defect's site.", "At a charge of 0 the defect can capture an electron from the conduction-band bottom, which frees 2.44 eV. The atoms then move, by 1.6 amu^½ Å in mass-weighted distance, and give 0.66 eV to phonons, so the emission peaks at 1.78 eV. Of that relaxation, 0.27 eV is the correction for the cell's size, mostly for the ions' polarisation beyond it. The motion and its forces are only those within the cell. By the forces that set off that motion, the phonons' mean energy is 40 meV, and so the Huang–Rhys factor is 16. That makes the band 0.38 eV wide at half its height in the cold, and 0.47 eV at 300 K. The two states' parabolas cross 1.2 eV up, which is the classical barrier to capture without light. Any error in HSE06's gap passes into these energies. Stiff modes rule the phonons' mean energy, so the Huang–Rhys factor is a lower bound. In our tests in GaN, this method's emission peaks were 0.15 to 0.9 eV too low.", "With the Fermi level less than 0.22 eV above the valence-band top, or less than 0.94 eV below the conduction-band bottom, its energy is below zero, so it would form until it had pushed the Fermi level back.", "Only the nearest neighbours are listed, so longer bonds may be left out. HSE06 often makes so wide a gap too narrow, by a few tenths of an eV or, in the widest, by over 2 eV, so levels may lie further from one edge or both than is given, and one just inside the true gap may be missed. The edges' error also passes into the formation energies of charged states, and of those with a shallow or localised carrier.", "The remaining notes are on the crystal's structure and ground state.", "Learned potentials relaxed some other structures of this formula and put them higher, and DFT didn't calculate them, so one may still be lower."]}, "run_times": {"this_property": ["Our DFT code, r²SCAN single point (2 atoms, 6×6×6 k-mesh): 3 s on 4 vCPUs (Intel Xeon).", "Our DFT code, HSE06 single point with band energies (2 atoms, 5×5×5 k-mesh, bands at 3 k-points): 2 s on 16 vCPUs (AMD EPYC 9R45).", "Our DFT code, r²SCAN single point with band energies (2 atoms, 8×8×8 k-mesh, bands at 4 k-points): 6 s on 4 vCPUs (Intel Xeon).", "Our DFT code, r²SCAN DFPT Γ-point phonons, permittivity and Born charges with their ground state (2 atoms, 6×6×6 k-mesh, 6×6×6 k-mesh for the density and further k-points of its own for the field's response): 13 s on 4 vCPUs (Intel Xeon).", "pydefect, finite-size charge corrections, 19 runs: 1 to 3 s each on 4 vCPUs (AMD EPYC), summing to 41 s.", "Its runs, timed or not, include those on the perfect crystal, and any on an element, but not those behind its hull of competing phases."]}}